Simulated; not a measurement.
{"formula": "Pr2MoB2O9", "space_group": "P-1", "property": "point defect", "of": {"defect": "interstitial Mo"}, "method": {"name": "HSE06 supercell at one k-point, with the atoms held where r²SCAN left them after a search in PBEsol, and corrected for its size", "program": "VASP 6.6.1, with our DFT code for the band gap and the permittivities, and pydefect 0.10.1 for the correction"}, "notes": ["Charges from +6 to −2 were calculated, in a supercell of 84 atoms whose images lie 10.0 Å apart. There, at one mean-value k-point, away from Γ, VASP relaxed 27 defect structures with PBEsol, and then, with r²SCAN, the best at each charge that the defect held. A relaxation stops, often at its first step in the second functional, once it is predicted to gain under 4 meV more in the first or 8 meV in the second, and that gain is counted. One that runs out of steps may have up to 50 meV left. The size correction (after Kumagai and Oba) uses a static permittivity of 9.6 to 11.4 by axis.", "Each charge's spin was chosen at a k-point that splits degenerate levels, and in PBEsol unless another came close there, so a higher one may be the true one. Only its likeliest places were calculated, so a lower one may have been missed. Only the nearest neighbours are listed, so longer bonds may be left out.", "The remaining notes are on the crystal's structure and ground state.", "Pr is calculated as trivalent, with its 4f electrons held in the core, so their moment and levels are left out. Its PAW file is pslibrary's, regenerated with an added f projector that was set by agreement with VASP.", "Pr's filled 4f level can really lie above the anions' bands, and narrow the gap greatly.", "The gap in r²SCAN is usually too narrow, unless a real 4f level lies inside it."], "caution": "Some of these results are doubtful; see the notes after them.", "structure": {"cell": {"a": 5.311, "b": 7.036, "c": 10.633, "alpha": 74.89, "beta": 76.24, "gamma": 73.38}, "sites": [["Pr", "2i", 0.1304, 0.4204, 0.3145], ["Pr", "2i", 0.3449, 0.2948, 0.9519], ["Mo", "2i", 0.4666, 0.7905, 0.4193], ["B", "2i", 0.0425, 0.9114, 0.1369], ["B", "2i", 0.2386, 0.7483, 0.8443], ["O", "2i", 0.0248, 0.7182, 0.1448], ["O", "2i", 0.0471, 0.6444, 0.8599], ["O", "2i", 0.1904, 0.9569, 0.8151], ["O", "2i", 0.1925, 0.3165, 0.5567], ["O", "2i", 0.2663, 0.9754, 0.0765], ["O", "2i", 0.2677, 0.7093, 0.5697], ["O", "2i", 0.3595, 0.0552, 0.378], ["O", "2i", 0.4211, 0.6729, 0.2993], ["O", "2i", 0.4897, 0.6366, 0.8656]], "relaxed_in": "r²SCAN", "starting_structure": "a measured one from the Crystallography Open Database"}, "values": {"host_band_gap_eV": 4.73, "stable_charges": null, "transition_levels": [{"charges": "+6/+5", "above_valence_band_eV": 0.67, "below_conduction_band_eV": 4.06}, {"charges": "+5/+3", "above_valence_band_eV": null, "below_conduction_band_eV": null}, {"charges": "+3/+2", "above_valence_band_eV": 2.3, "below_conduction_band_eV": 2.43}, {"charges": "+2/+1", "above_valence_band_eV": 2.69, "below_conduction_band_eV": 2.04}, {"charges": "+1/0", "above_valence_band_eV": 2.88, "below_conduction_band_eV": 1.85}, {"charges": "0/-1", "above_valence_band_eV": 4.05, "below_conduction_band_eV": 0.69}, {"charges": "-1/-2", "above_valence_band_eV": 4.41, "below_conduction_band_eV": 0.32}]}, "ground_state": {"method": "r²SCAN", "program": "our DFT code", "energy_above_hull_meV_per_atom": 0, "magnetic_order_without_4f_moments": "none"}, "notes_on_the_results": {"notes": ["VASP then ran HSE06 on nine of the defect's structures and on the perfect cell, with the atoms held. Those are the states that were stable in r²SCAN or might become so, with any other spin that lay lowest in PBEsol but that neither of the two could hold, and the hybrid hasn't tested any other charge. The valence-band top is the perfect cell's highest level, moved by r²SCAN's step from its k-point to the true top, and the gap of 4.7 eV is HSE06's by our DFT code. The 4f electrons of Pr are held in the core, so any band edge, level or trapping that they would bring is left out.", "At a charge of +4 it was run only without spin, between two states that have spin. So a lower state there may have been missed, and the level that skips it isn't settled.", "As the Fermi level rises through the gap, the defect's charge seems to go from +6 to +5, then +3, then +2, then +1, then 0, then −1, then −2. (+6/+5) lies 0.67 eV above the valence-band top and 4.06 eV below the conduction-band bottom. (+5/+3) isn't settled, and came out 1.68 eV above the valence-band top and 3.05 eV below the conduction-band bottom. It takes more than one electron at once, but there the charge +4 lies 0.08 eV higher, so near that a negative U isn't shown. (+3/+2) lies 2.30 eV above the valence-band top and 2.43 eV below the conduction-band bottom. (+2/+1) lies 2.69 eV above the valence-band top and 2.04 eV below the conduction-band bottom. (+1/0) lies 2.88 eV above the valence-band top and 1.85 eV below the conduction-band bottom. (0/−1) lies 4.05 eV above the valence-band top and 0.69 eV below the conduction-band bottom. (−1/−2) lies 4.41 eV above the valence-band top and 0.32 eV below the conduction-band bottom.", "Counting from the valence-band top, the study from r²SCAN's energies, in the same gap, has (+6/+5) at 0.81 eV; (+5/+3) at 1.70 eV; (+3/+2) at 2.18 eV; (+2/+1) at 2.68 eV; (+1/0) at 3.00 eV; (0/−1) at 4.06 eV; (−1/−2) at 4.51 eV.", "At a charge of +3, with one unpaired electron and 79% of the atoms' spin on two Mo, it has 3 O at 1.71 to 2.00 Å, and one Mo atom has moved 1.1 Å away from it. At a charge of +5, with one unpaired electron and 75% of the atoms' spin on one Mo, it has 4 O at 1.71 to 2.06 Å, and one Mo atom has moved 1.1 Å away from it. At a charge of +2, it has 6 O at 1.95 to 2.33 Å. At a charge of +6, it has 5 O at 1.73 to 2.09 Å, and one Mo atom has moved 1.1 Å away from it. At a charge of +1, with one unpaired electron and 76% of the atoms' spin on one Mo, it has 6 O at 2.00 to 2.38 Å.", "At a charge of +6, HSE06 leaves a force of 1.2 eV/Å, net of any in the perfect cell, on an atom, so that state might gain up to some tenths of an eV by relaxing.", "Where Mo has a partly filled d or f shell, its levels are less sure, since its structures and spins come from semilocal functionals, and a hybrid too can misplace such a shell. A real Pr ion may take a hole itself, and turn tetravalent, so a state or level that has holes on other atoms may not be real. At a charge of +6 the correction for the cell's size is 6.9 eV. It takes the charge as a point, and hasn't been tested here at so high a charge, so what rests on that state is less sure than usual.", "The charge +1 is stable by only 0.09 eV, which is within this method's error, so it may not be stable at all. In the study in r²SCAN, the last hole at a charge of +6 is bound hardly more deeply, if at all, than one that traps itself in the perfect crystal, which gains 0.88 eV with its self-interaction avoided. So it may belong or pass to the host, and that charge may not be stable. In the study in r²SCAN, the last electron at a charge of −1 and −2 is bound hardly more deeply, if at all, than one that traps itself in the perfect crystal, which gains 1.02 eV with its self-interaction avoided. So it may belong or pass to the host, and those charges may not be stable. In such a compound of Mo, HSE06's gap may be too wide as well as too narrow, and the levels' depths err with it."], "on_the_method": {"known_error": "This sort of defect wasn't checked systematically, but donors' levels deeper than 0.1 eV were 0.3 eV from measured ones on average, and anion vacancies' 0.5 eV."}}, "run_times": {"this_property": ["Our DFT code, r²SCAN single point (28 atoms, 24 k-points): 22 s on 4 vCPUs (AMD EPYC).", "Our DFT code, HSE06 single point with band energies (28 atoms, 18 k-points, bands at 5 k-points): 2.9 min on 16 vCPUs (AMD EPYC).", "Our DFT code, r²SCAN single point with band energies (28 atoms, 64 k-points, bands at 4 k-points): 13 s on 16 vCPUs (AMD EPYC).", "Our DFT code, r²SCAN DFPT Γ-point phonons, permittivity and Born charges with their ground state (28 atoms, 24 k-points): 31 min on 16 vCPUs (AMD EPYC).", "pydefect, finite-size charge corrections, 41 runs: 2 to 4 s each on 4 vCPUs, summing to 1.8 min.", "Its runs, timed or not, include those on the perfect crystal, and the semilocal search for the defect's structures."]}}